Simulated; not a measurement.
{"material": "amorphous Zn₆₂Ga₃₈ oxide", "family": "amorphous oxide semiconductors", "design": {"base": "Zn", "second": "Ga", "second_percent": 38, "third": null, "third_percent": 0, "fourth": null, "fourth_percent": 0}, "nominal_atomic_percent": {"Ga": 17.35, "O": 54.34, "Zn": 28.31}, "method": "One cell of this glass, which learned potentials quenched from the melt and DFT then relaxed. One cell's values scatter about the glass's. Springs kept the hot anions from pairing. So fast a quench leaves more disorder than a real glass has, and the composition may really crystallise or unmix. VASP then calculated the cells in r²SCAN+rVV10 at one k-point, without spin. A cell counts as relaxed if no force is over 0.15 eV/Å. A learned potential proposes how the ions follow a strain or a field, and directions in which it slides are pinned. That can leave one cell's modulus a fifth too high. The moduli are Voigt's averages, an upper bound. Neighbours are counted within 1.32 times the cation's usual distance to its three nearest anions, and their means are over the cations. The mean bond length averages each kind of bond's median. The formation energy is from the elements' crystals and molecules, whose runs had their own cutoff and k-meshes, with no correction. The electrons' responses are plain r²SCAN's. The spectrum is of independent electrons on a finer mesh, with the empty bands raised by HSE06's shift. Tauc's line is fitted where α is 30,000 to 200,000 per cm, and no gap is given where it ends well below the cells' lowest transitions. The index is at 633 nm, from ε∞ in a finite field, with that spectrum's dispersion.", "check_against_measurements": {"summary": "Against measurements on dense films and bulk glasses of oxides and oxynitrides, this method's mean error, and its root-mean-square error in a change, were: density 1% low and 5% (45 cases); Young's modulus 18% low and 21% (29 cases); index 1% high and 3% (34 cases); dielectric constant κ 3% low and 37% (76 cases); Tauc gap 13% low and 23% (31 cases, and 1 with no value). Over amorphous materials of all sorts, they were 1% high and 2% for 50 bond lengths, and 1% high and 13% for 53 coordination numbers. No formation energy or thermal conductivity was compared.", "properties": {"density": {"bar": "met", "least_change_taken_as_resolved": "12%"}, "Young's modulus": {"bar": "missed, with an error in a change of 21% (23% among films), against a bar of 11% and 64% for predicting no change", "least_change_taken_as_resolved": "26%"}, "refractive index": {"bar": "missed, with an error in a change of 4.1% among films, against a bar of 3.5% and 19% for predicting no change", "least_change_taken_as_resolved": "7%"}, "dielectric constant κ": {"bar": "missed, with an error in a change of 37% (45% among films), against a bar of 15% and 90% for predicting no change", "least_change_taken_as_resolved": "57%"}, "mean bond length": {"bar": "missed, with an error in a change of 2.7% among films, against a bar of 2% and 22% for predicting no change", "least_change_taken_as_resolved": "4%"}, "mean coordination number": {"bar": "missed, with an error in a change of 13% (15% among films), against a bar of 10% and 69% for predicting no change", "least_change_taken_as_resolved": "17%"}}}, "atoms_in_the_cell": {"Ga": 16, "O": 52, "Zn": 28}, "density_g_per_cm3": 5.547, "youngs_modulus_gpa": 97.597, "mean_coordination": 4.295, "mean_bond_length_angstrom": 1.947, "formation_energy_ev_per_atom": -1.746, "bulk_modulus_gpa": 105.101, "shear_modulus_gpa": 36.275, "failures": [], "structure_from_the_learned_potential": {"cubic_cell_side_angstrom": 10.474, "positions_angstrom": {"Ga": [[4.503, 5.682, 1.283], [3.486, 10.183, 6.423], [1.356, 1.12, 1.271], [2.426, 10.428, 3.578], [7.189, 8.561, 10.08], [5.263, 0.829, 3.976], [7.65, 0.809, 7.052], [8.463, 6.051, 4.232], [2.11, 5.809, 4.383], [9.248, 3.163, 1.044], [4.047, 8.008, 9.524], [2.03, 1.118, 8.97], [6.602, 3.782, 3.218], [7.484, 8.833, 3.12], [0.415, 0.808, 6.308], [0.208, 3.223, 3.89]], "O": [[8.951, 4.981, 0.956], [4.071, 7.272, 2.089], [9.304, 1.373, 7.676], [7.106, 4.789, 4.76], [6.527, 7.826, 4.324], [8.183, 1.923, 0.078], [3.94, 5.993, 4.547], [7.726, 4.44, 8.236], [0.704, 0.406, 10.096], [0.197, 2.489, 2.05], [5.527, 6.55, 7.075], [10.204, 6.679, 8.486], [1.818, 5.898, 6.209], [7.472, 9.565, 6.559], [10.177, 1.691, 4.799], [1.904, 3.911, 4.321], [7.542, 6.762, 9.956], [6.711, 8.844, 1.392], [4.648, 6.252, 9.954], [7.939, 2.682, 2.596], [5.644, 8.909, 9.115], [8.661, 7.169, 2.706], [2.603, 1.508, 2.633], [3.448, 0.233, 8.2], [2.499, 2.136, 10.441], [5.368, 3.634, 9.915], [3.26, 9.068, 0.316], [6.102, 5.15, 2.088], [10.377, 3.565, 9.916], [9.8, 4.824, 3.612], [3.36, 4.224, 1.443], [6.867, 0.282, 3.275], [7.318, 2.109, 5.714], [8.662, 9.415, 9.505], [1.265, 9.729, 2.314], [9.07, 6.946, 5.675], [5.142, 2.659, 3.498], [9.059, 9.591, 3.877], [1.438, 2.009, 7.411], [6.323, 1.454, 8.183], [2.727, 7.696, 8.328], [10.044, 4.08, 6.454], [2.262, 4.615, 8.697], [1.318, 6.234, 0.622], [4.203, 9.87, 3.342], [1.237, 7.013, 3.281], [4.733, 0.873, 5.704], [2.005, 0.088, 5.355], [0.029, 9.541, 6.844], [5.272, 0.851, 0.669], [4.154, 8.587, 5.864], [4.311, 3.912, 6.813]], "Zn": [[10.385, 5.97, 6.657], [5.321, 5.213, 5.661], [4.62, 7.746, 3.894], [2.239, 3.946, 6.772], [9.923, 8.56, 8.379], [6.401, 5.912, 8.653], [4.764, 9.467, 1.454], [10.287, 3.125, 8.086], [7.504, 6.227, 1.358], [10.435, 5.884, 1.988], [1.555, 6.433, 9.151], [7.02, 2.949, 9.3], [9.068, 8.855, 5.722], [8.141, 3.797, 6.349], [3.43, 6.983, 6.699], [8.41, 1.231, 4.11], [0.013, 8.52, 3.247], [3.292, 3.249, 3.147], [1.74, 4.107, 0.096], [4.161, 4.541, 8.782], [6.98, 1.213, 1.476], [5.134, 0.324, 9.243], [6.115, 8.263, 6.282], [2.247, 7.805, 1.481], [9.126, 5.38, 9.479], [4.299, 2.551, 0.597], [5.379, 2.369, 6.674], [9.357, 0.716, 9.561]]}}, "structure_relaxed_by_dft": {"cubic_cell_side_angstrom": 10.419, "positions_angstrom": {"Ga": [[4.463, 5.671, 1.289], [3.488, 10.073, 6.375], [1.365, 1.132, 1.269], [2.427, 10.374, 3.547], [7.149, 8.514, 9.984], [5.227, 0.825, 3.94], [7.596, 0.805, 7.0], [8.278, 6.134, 4.212], [2.135, 5.798, 4.337], [9.203, 3.147, 1.057], [3.988, 8.007, 9.484], [2.035, 1.081, 8.918], [6.575, 3.765, 3.207], [7.468, 8.799, 3.084], [0.427, 0.798, 6.278], [0.144, 3.263, 3.936]], "O": [[8.889, 4.961, 0.945], [4.088, 7.312, 2.041], [9.269, 1.352, 7.604], [7.037, 4.763, 4.763], [6.588, 7.665, 4.285], [8.138, 1.902, 0.084], [3.979, 5.804, 4.308], [7.693, 4.407, 8.164], [0.705, 0.382, 10.04], [0.231, 2.518, 2.063], [5.447, 6.471, 7.048], [10.147, 6.631, 8.431], [1.859, 5.92, 6.158], [7.421, 9.491, 6.544], [10.132, 1.67, 4.77], [1.866, 3.891, 4.367], [7.481, 6.711, 9.867], [6.681, 8.813, 1.358], [4.564, 6.232, 9.89], [7.918, 2.656, 2.597], [5.602, 8.865, 9.019], [8.661, 7.193, 2.641], [2.659, 1.511, 2.608], [3.448, 0.195, 8.144], [2.506, 2.13, 10.368], [5.345, 3.651, 9.87], [3.201, 9.1, 0.311], [6.08, 5.13, 2.067], [10.308, 3.53, 9.864], [9.678, 4.859, 3.617], [3.314, 4.215, 1.456], [6.834, 0.252, 3.255], [7.28, 2.108, 5.664], [8.655, 9.358, 9.491], [1.238, 9.71, 2.285], [9.014, 6.922, 5.666], [5.113, 2.645, 3.47], [9.021, 9.566, 3.901], [1.448, 1.999, 7.369], [6.291, 1.459, 8.147], [2.629, 7.737, 8.307], [10.051, 4.049, 6.374], [2.19, 4.583, 8.623], [1.306, 6.209, 0.651], [4.196, 9.778, 3.337], [1.266, 7.029, 3.267], [4.772, 0.802, 5.693], [2.011, 0.086, 5.323], [0.099, 9.464, 6.834], [5.242, 0.859, 0.684], [4.142, 8.456, 5.791], [4.235, 3.859, 6.765]], "Zn": [[10.363, 5.959, 6.595], [5.232, 5.15, 5.616], [4.624, 7.657, 3.881], [2.165, 3.894, 6.666], [9.95, 8.523, 8.391], [6.284, 5.802, 8.654], [4.732, 9.4, 1.454], [10.237, 3.108, 8.034], [7.462, 6.219, 1.327], [10.353, 5.868, 2.001], [1.534, 6.394, 9.129], [6.994, 2.941, 9.255], [9.051, 8.82, 5.746], [8.121, 3.808, 6.282], [3.413, 6.933, 6.772], [8.375, 1.217, 4.092], [0.014, 8.496, 3.248], [3.267, 3.273, 3.188], [1.708, 4.078, 0.114], [4.07, 4.442, 8.731], [6.962, 1.17, 1.465], [5.107, 0.344, 9.21], [6.101, 8.166, 6.271], [2.218, 7.812, 1.483], [9.068, 5.35, 9.414], [4.281, 2.556, 0.656], [5.341, 2.352, 6.629], [9.315, 0.725, 9.501]]}}, "run_times": ["melt and quench on the learned potential PET-MAD-S 1.6 (with VASP's single points, to correct its pressure), 6 runs (96 to 103 atoms): 2,416 to 5,673 s each on 16 vCPUs (AMD EPYC).", "r²SCAN+rVV10 relaxation in VASP, 6 runs (96 to 103 atoms): 775 to 4,040 s each on 16 vCPUs (AMD EPYC, Intel Xeon).", "r²SCAN response to a field in VASP, 4 runs (103 atoms): 1,488 to 3,307 s each on 16 vCPUs (AMD EPYC, Intel Xeon).", "r²SCAN+rVV10 force constants in VASP, 4 runs (103 atoms): 1,251 to 1,874 s each on 16 vCPUs (AMD EPYC, Intel Xeon).", "r²SCAN+rVV10 elastic constants in VASP, 6 runs (96 to 103 atoms): 2,031 to 2,901 s each on 16 vCPUs (AMD EPYC, Intel Xeon).", "HSE06 levels in VASP, 4 runs (103 atoms): 417 to 530 s each on 16 vCPUs (AMD EPYC).", "r²SCAN optical spectrum in VASP, 4 runs (103 atoms): 1,521 to 3,014 s each on 16 vCPUs (AMD EPYC, Intel Xeon)."]}